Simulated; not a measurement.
{"formula": "Li2CdGeCl6", "space_group": "R3", "property": "effective masses", "method": {"name": "r²SCAN without spin–orbit coupling or phonons, as the bare bands' conductivity masses, averaged over each edge's carriers at 300 K", "program": "The DFT code and BoltzTraP2 26.3.1", "known_error": "We have no test on bands as narrow as its holes', whose masses depend strongly on the functional, and whose real carriers often hop as small polarons, while in our tests the electrons' masses of 12 semiconductors were 8% off HSE06's."}, "notes": ["A carrier's mass is the harmonic mean over directions.", "The distance to the next band is the least at one k-point, among the states within 0.1 eV of the edge.", "Coordinates of k are in the reciprocal axes of the conventional cell.", "The remaining notes are on the crystal's structure and ground state.", "The gap of a halide in r²SCAN is typically 25 to 35% too narrow, by our tests."], "structure": {"cell": {"a": 6.529, "c": 17.929}, "sites": [["Li", "3a", 0, 0, 0], ["Li", "3a", 0, 0, 0.4966], ["Cd", "3a", 0, 0, 0.1943], ["Ge", "3a", 0, 0, 0.6921], ["Cl", "9b", 0.0123, 0.3207, 0.5956], ["Cl", "9b", 0.0143, 0.6494, 0.7629]], "relaxed_in": "r²SCAN", "starting_structure": "a calculated one from the Alexandria database"}, "values": {"electron_mass_mₑ": 1.1, "electron_masses_by_direction_mₑ": {"in the ab plane": 1.4, "along c": 0.82}, "electron_density_of_states_mass_mₑ": 2.5, "effective_density_of_conduction_states_at_300_K_per_cm3": 1e+20, "conduction_bottom_at": "zone-boundary point k = (0.5, 0, 0.5)", "distance_to_the_next_conduction_band_eV": 0.96, "hole_mass_mₑ": 3.2, "hole_masses_by_direction_mₑ": {"in the ab plane": 3.4, "along c": 3.0}, "hole_density_of_states_mass_mₑ": 9.0, "effective_density_of_valence_states_at_300_K_per_cm3": 6.8e+20, "valence_top_at": "near k = (0, 0.38, 1.2)", "distance_to_the_next_valence_band_eV": 1.12}, "ground_state": {"method": "r²SCAN", "program": "dft", "energy_above_hull_meV_per_atom": 46, "magnetic_order": "none"}, "run_times": {"this_property": ["r²SCAN single point with band energies, 2 runs (10 atoms, 50 k-points): 10 s (bands at 1 k-point) and 23 s (bands at 56 k-points) on 4 vCPUs (Intel Xeon).", "r²SCAN single point with band energies, 4 runs (10 atoms, 50 k-points): from 18 s (bands at 320 k-points) to 25 s (bands at 295 k-points) on 16 vCPUs (Intel Xeon), summing to 85 s.", "BoltzTraP2, band interpolation and Boltzmann transport (10 atoms, 2 bands, 576 irreducible k-points): 4 s on 4 vCPUs (AMD EPYC).", "Together these used 25 vCPU-minutes."]}}